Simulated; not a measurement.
{"material": "amorphous SiO₂/largely crystalline HfO₂ with an oxide layer of 75% Y and 25% Eu", "family": "dipole layers between amorphous silica and largely crystalline hafnia", "design": {"dopant": "Y", "codopant": "Eu", "share": 25}, "added_cations_1e14_per_cm2": {"Eu": 1.81, "Y": 5.44}, "method": "Learned potentials made this structure. NEP89 quenched the two films, and PET-MAD relaxed them, and then, with every mass set to 25 u, melted the middle of the stack at 5000 K, held it at 3200 K for 4.5 ps, cooled it to 1400 K in 9 ps and then to 100 K, and relaxed it. r²SCAN in VASP at 420 eV (PAW, Γ point, dipole correction) then relaxed it for up to 12 steps, towards 0.12 eV/Å. Atoms tagged 0 stayed where the potentials put them, and those tagged 2 moved as one body. A threshold shift is the vacuum step of a blank, which is the same stack with a layer of HfO₂, less this stack's. The learned potential is poor for open 4f shells, so it melted Y in place of Eu, and only the DFT relaxation tells the two apart. There Eu is trivalent, with its 4f electrons held in the core, so their levels are left out of the gap. Our DFT code has no PAW file of Eu, Gd or Yb with 4f in the core, so VASP calculated these cells. The undoped ones are our DFT code's.", "check_against_measurements": "This method missed its check: for six elements, differences between mean shifts were 0.32 V off, where 0.25 was allowed and predicting no change gives 0.44. That supports a large change's direction, and not its size. The other quantities are unchecked. No measured shift was compared for Eu. Measured with Y alone, in other stacks: −0.14 V for 0.1 nm of its oxide, and −0.22 V for 0.7 nm (Zheng et al., IEEE Transactions on Electron Devices, 2022).", "limits": "There is no silicon channel, gate metal or fixed charge, and the layer was put at the interface by hand. The potentials have no explicit long-range electrostatics. PET-MAD's energies favour large dipoles more than r²SCAN's do, so it probably exaggerates differences between layers. The slab's free faces can set its gap. The melt's height is fixed by an assumed volume for each oxide, which the added thickness mostly repeats.", "note": "This is one small glass. Its step scatters from glass to glass by 0.6 to 1.2 V, depending on the layer, so only the mean of many is a prediction. A state's shares are of its weight inside VASP's PAW spheres, and another division would give other shares.", "zero_of_the_shifts": "The blank only adds HfO₂ to HfO₂, which should shift nothing, yet its vacuum step lies 0.26 ± 0.05 V from that of the stack with no layer, for an unknown cause. So the zero of these shifts is unsure by about that much, and those from the blank were mostly more negative than the measured ones.", "threshold_shift_of_all_cells_V": {"mean": -0.601, "standard_error": 0.073, "cells": 128, "mean_from_the_stack_with_no_layer": -0.336}, "r2SCAN": {"vacuum_step_hafnia_less_silica_eV": -1.473, "slab_gap_eV": 4.12, "highest_filled_state_shares": {"O": 0.89, "Si": 0.0, "Hf": 0.06, "Y": 0.04, "Eu": 0.01}, "lowest_empty_state_shares": {"O": 0.13, "Si": 0.0, "Hf": 0.84, "Y": 0.0, "Eu": 0.02}, "threshold_shift_V": -0.086, "largest_force_left_eV_per_angstrom": 0.081, "dopants": {"Eu": {"effective_coordination_number": 4.36, "oxygen_bond_angstrom": 2.274, "share_of_its_oxygens_on_Si": 0.2, "share_of_its_oxygens_on_Hf": 0.9}, "Y": {"effective_coordination_number": 5.07, "oxygen_bond_angstrom": 2.248, "share_of_its_oxygens_on_Si": 0.52, "share_of_its_oxygens_on_Hf": 0.52}}, "Si_O_Si_bridges": 41, "oxygens_on_one_Si": 14, "O_O_bonds": 0}, "structure_from_the_learned_potentials": {"cell_angstrom": [10.5, 10.5, 29.0], "elements": "O O Si O O O O Si Si O O Si O O O Si O O Si Si Si O O Si O O O Si O O Si Si O O O O O Si Si O O O Si Si O O Si O O Si O O O O O O O O O Si O Si Si O O O O Si Si O O Si O Hf O Hf O Hf Hf O O Hf Hf O O O O Hf O O O O O O O Hf O Hf O Hf O Hf O O Hf O O Hf O O O Hf O Hf O O O O O Hf O O O Hf O O O O Hf Hf O Hf Hf Hf O O O Hf O O O O O Hf O Y Y Y O Y Y O O O O O O O O Eu O O Y Eu", "tags": "01110100010100111001001000001100110001001010111011101010000110101111011111221112112122221122211211111212211122222222111112111212122112122221122211111111111111111111", "positions_angstrom": [[2.293, 9.936, 7.108], [7.999, 0.66, 9.807], [4.233, 7.995, 11.368], [3.185, 4.698, 10.902], [10.026, 10.475, 7.313], [0.855, 7.984, 11.691], [7.614, 9.796, 6.004], [3.198, 8.731, 6.514], [0.568, 2.601, 8.581], [1.456, 0.082, 11.711], [9.346, 1.275, 5.216], [5.832, 10.319, 12.343], [1.461, 1.271, 8.589], [9.196, 4.045, 5.348], [5.461, 3.135, 12.478], [6.062, 6.233, 9.713], [9.467, 6.02, 11.696], [6.15, 9.936, 8.16], [1.002, 10.329, 8.008], [6.474, 3.972, 11.58], [3.392, 6.002, 7.39], [3.493, 7.612, 7.667], [7.154, 5.152, 12.513], [0.441, 7.893, 5.714], [5.853, 1.203, 6.198], [0.282, 7.858, 7.355], [1.754, 5.787, 7.456], [6.083, 5.442, 6.656], [7.335, 6.886, 10.518], [5.628, 0.388, 10.732], [0.398, 6.431, 8.166], [9.341, 2.633, 6.137], [5.827, 4.755, 10.308], [7.238, 10.389, 13.091], [2.081, 8.043, 5.442], [0.166, 2.857, 7.039], [4.703, 9.292, 6.032], [3.109, 3.882, 9.496], [6.062, 10.117, 6.544], [10.09, 9.16, 5.132], [3.314, 4.582, 13.697], [6.029, 2.026, 8.659], [2.537, 4.301, 12.313], [9.2, 10.286, 5.908], [0.903, 9.403, 9.376], [1.512, 3.766, 9.157], [1.521, 9.223, 10.856], [9.614, 5.577, 7.57], [9.387, 1.574, 11.955], [4.168, 4.513, 16.629], [9.781, 2.531, 9.52], [6.267, 6.156, 8.098], [3.468, 7.231, 12.516], [4.55, 5.86, 6.189], [3.706, 2.438, 9.676], [10.116, 6.56, 5.202], [7.469, 5.895, 5.882], [5.995, 3.833, 6.659], [8.076, 2.392, 7.117], [6.462, 0.594, 9.319], [5.459, 8.767, 12.092], [9.087, 5.544, 5.993], [8.709, 1.942, 10.58], [3.85, 4.76, 8.36], [3.173, 9.112, 10.706], [1.294, 5.446, 12.374], [4.788, 7.157, 10.106], [0.45, 6.436, 11.35], [6.465, 2.39, 7.142], [7.601, 3.065, 10.877], [0.605, 6.395, 9.741], [7.946, 6.462, 11.981], [6.22, 4.644, 20.218], [8.007, 5.485, 19.704], [4.556, 0.531, 21.858], [8.048, 1.793, 23.437], [9.751, 9.556, 20.052], [9.518, 8.52, 18.256], [1.871, 7.176, 17.243], [6.294, 2.944, 23.866], [6.134, 1.578, 15.672], [6.288, 0.19, 17.083], [9.794, 4.378, 22.335], [7.947, 9.847, 18.073], [4.555, 5.781, 21.853], [9.801, 0.502, 23.811], [1.044, 0.536, 21.854], [4.55, 7.04, 23.434], [0.886, 6.131, 15.772], [10.075, 10.072, 14.215], [9.803, 8.194, 23.864], [8.051, 8.509, 22.051], [4.552, 8.508, 22.046], [3.212, 3.29, 16.176], [1.148, 8.935, 18.034], [4.548, 1.793, 23.437], [7.999, 7.215, 18.737], [9.755, 5.307, 16.659], [7.269, 1.765, 18.214], [8.285, 9.143, 14.276], [9.595, 8.645, 16.25], [1.045, 1.794, 23.436], [0.036, 6.644, 18.308], [1.044, 3.26, 22.044], [1.047, 7.044, 23.431], [2.824, 9.79, 20.165], [5.334, 7.315, 19.2], [8.2, 0.65, 19.663], [6.304, 0.503, 23.809], [4.547, 3.255, 22.042], [2.797, 5.751, 23.796], [9.8, 9.63, 22.338], [8.043, 5.786, 21.854], [2.796, 4.374, 22.332], [8.045, 3.259, 22.046], [1.039, 5.784, 21.851], [2.843, 4.314, 20.276], [0.233, 0.594, 17.484], [6.383, 9.867, 20.275], [0.762, 9.868, 15.92], [0.959, 4.372, 17.924], [2.798, 8.191, 23.862], [2.18, 1.84, 18.896], [4.419, 5.718, 19.738], [2.637, 6.6, 19.09], [6.298, 5.751, 23.81], [9.773, 4.714, 20.279], [6.298, 8.193, 23.868], [0.988, 0.336, 19.448], [6.303, 9.626, 22.34], [8.056, 0.536, 21.856], [1.099, 5.258, 19.623], [4.679, 9.342, 19.394], [6.296, 4.378, 22.337], [6.917, 9.145, 15.705], [9.795, 2.945, 23.864], [2.798, 0.502, 23.805], [8.049, 7.041, 23.438], [2.797, 2.942, 23.862], [8.279, 4.505, 18.067], [5.067, 9.048, 17.435], [1.05, 8.51, 22.04], [9.794, 5.752, 23.806], [2.801, 9.626, 22.337], [8.042, 7.612, 13.1], [4.572, 2.599, 14.341], [6.545, 7.362, 16.984], [0.498, 1.327, 13.195], [4.511, 4.314, 18.239], [2.55, 6.571, 14.256], [1.186, 2.497, 16.866], [2.183, 8.427, 15.642], [3.611, 6.063, 16.405], [4.847, 0.725, 18.525], [2.18, 2.704, 12.378], [8.11, 6.142, 16.008], [4.603, 0.626, 13.051], [9.898, 1.579, 19.805], [5.565, 4.305, 15.821], [4.076, 2.37, 19.59], [1.565, 1.086, 15.166], [9.654, 3.44, 15.945], [3.411, 1.118, 11.202], [7.432, 3.223, 16.523]]}, "structure_after_r2SCAN": {"cell_angstrom": [10.5, 10.5, 29.0], "elements": "O O Si O O O O Si Si O O Si O O O Si O O Si Si Si O O Si O O O Si O O Si Si O O O O O Si Si O O O Si Si O O Si O O Si O O O O O O O O O Si O Si Si O O O O Si Si O O Si O Hf O Hf O Hf Hf O O Hf Hf O O O O Hf O O O O O O O Hf O Hf O Hf O Hf O O Hf O O Hf O O O Hf O Hf O O O O O Hf O O O Hf O O O O Hf Hf O Hf Hf Hf O O O Hf O O O O O Hf O Y Y Y O Y Y O O O O O O O O Eu O O Y Eu", "tags": "01110100010100111001001000001100110001001010111011101010000110101111011111221112112122221122211211111212211122222222111112111212122112122221122211111111111111111111", "positions_angstrom": [[2.293, 9.936, 7.108], [7.982, 0.669, 9.82], [4.185, 7.985, 11.352], [3.158, 4.717, 10.882], [10.026, 10.475, 7.313], [0.804, 7.967, 11.693], [7.614, 9.796, 6.004], [3.198, 8.731, 6.514], [0.568, 2.601, 8.581], [1.387, 0.078, 11.674], [9.346, 1.275, 5.216], [5.753, 10.325, 12.33], [1.461, 1.271, 8.589], [9.196, 4.045, 5.348], [5.396, 3.13, 12.46], [6.02, 6.238, 9.702], [9.403, 6.024, 11.694], [6.15, 9.936, 8.16], [1.002, 10.329, 8.008], [6.409, 3.976, 11.564], [3.392, 6.002, 7.39], [3.493, 7.612, 7.667], [7.088, 5.163, 12.492], [0.441, 7.893, 5.714], [5.853, 1.203, 6.198], [0.282, 7.858, 7.355], [1.754, 5.787, 7.456], [6.083, 5.442, 6.656], [7.286, 6.898, 10.497], [5.591, 0.385, 10.713], [0.398, 6.431, 8.166], [9.341, 2.633, 6.137], [5.765, 4.765, 10.295], [7.131, 10.427, 13.116], [2.081, 8.043, 5.442], [0.166, 2.857, 7.039], [4.703, 9.292, 6.032], [3.106, 3.887, 9.488], [6.062, 10.117, 6.544], [10.09, 9.16, 5.132], [3.234, 4.649, 13.67], [6.029, 2.026, 8.659], [2.503, 4.319, 12.283], [9.2, 10.286, 5.908], [0.873, 9.392, 9.362], [1.506, 3.767, 9.158], [1.466, 9.204, 10.849], [9.614, 5.577, 7.57], [9.31, 1.658, 11.96], [3.882, 4.552, 16.492], [9.772, 2.528, 9.513], [6.267, 6.156, 8.098], [3.41, 7.226, 12.497], [4.55, 5.86, 6.189], [3.713, 2.448, 9.651], [10.116, 6.56, 5.202], [7.469, 5.895, 5.882], [5.995, 3.833, 6.659], [8.076, 2.392, 7.117], [6.449, 0.594, 9.32], [5.406, 8.766, 12.068], [9.087, 5.544, 5.993], [8.664, 1.982, 10.561], [3.85, 4.76, 8.36], [3.114, 9.094, 10.691], [1.218, 5.407, 12.316], [4.739, 7.16, 10.08], [0.379, 6.425, 11.33], [6.465, 2.39, 7.142], [7.543, 3.097, 10.83], [0.575, 6.394, 9.736], [7.878, 6.474, 11.962], [5.83, 4.662, 20.047], [7.56, 5.604, 19.519], [4.131, 0.587, 21.662], [7.623, 1.849, 23.241], [9.362, 9.596, 19.886], [9.122, 8.588, 18.084], [1.521, 7.226, 17.112], [5.869, 3.0, 23.67], [5.74, 1.512, 15.608], [5.884, 0.067, 16.956], [9.369, 4.435, 22.139], [7.665, 10.026, 17.866], [4.13, 5.837, 21.656], [9.376, 0.559, 23.615], [0.619, 0.592, 21.658], [4.125, 7.097, 23.238], [0.6, 6.157, 15.625], [9.897, 10.146, 14.129], [9.378, 8.25, 23.668], [7.626, 8.565, 21.855], [4.128, 8.564, 21.85], [2.947, 3.327, 16.016], [0.785, 8.983, 17.88], [4.124, 1.849, 23.241], [7.596, 7.313, 18.491], [9.45, 5.358, 16.486], [6.646, 1.811, 18.255], [8.143, 9.118, 14.285], [9.32, 8.74, 16.097], [0.62, 1.85, 23.24], [-0.332, 6.712, 18.128], [0.62, 3.316, 21.848], [0.622, 7.1, 23.235], [2.411, 9.798, 20.005], [4.981, 7.281, 19.181], [7.791, 0.718, 19.52], [5.879, 0.559, 23.613], [4.123, 3.311, 21.846], [2.372, 5.807, 23.6], [9.376, 9.687, 22.142], [7.618, 5.843, 21.658], [2.371, 4.43, 22.136], [7.62, 3.316, 21.85], [0.614, 5.84, 21.655], [2.405, 4.383, 20.104], [-0.068, 0.672, 17.331], [5.945, 9.901, 20.068], [0.537, 9.934, 15.829], [0.612, 4.439, 17.789], [2.373, 8.247, 23.666], [1.842, 1.874, 18.795], [4.006, 5.699, 19.576], [2.264, 6.667, 18.94], [5.874, 5.807, 23.614], [9.328, 4.836, 20.082], [5.873, 8.249, 23.672], [0.615, 0.393, 19.295], [5.878, 9.682, 22.144], [7.631, 0.592, 21.659], [0.684, 5.352, 19.47], [4.265, 9.244, 19.237], [5.872, 4.434, 22.14], [6.621, 9.077, 15.582], [9.37, 3.001, 23.668], [2.373, 0.558, 23.608], [7.624, 7.097, 23.242], [2.372, 2.999, 23.666], [7.841, 4.676, 17.852], [4.774, 8.873, 17.296], [0.625, 8.567, 21.844], [9.369, 5.808, 23.61], [2.376, 9.683, 22.141], [7.971, 7.653, 13.039], [4.297, 2.559, 14.216], [6.154, 7.175, 16.641], [0.434, 1.335, 13.137], [4.144, 4.306, 18.1], [2.336, 6.628, 14.179], [0.924, 2.56, 16.77], [1.912, 8.451, 15.531], [3.329, 6.11, 16.301], [4.316, 0.546, 18.253], [2.211, 2.7, 12.375], [7.921, 6.296, 15.738], [4.466, 0.6, 12.974], [9.488, 1.628, 19.586], [5.342, 4.429, 15.776], [3.858, 2.303, 19.413], [1.424, 1.105, 15.117], [9.362, 3.462, 15.868], [3.35, 1.075, 11.101], [7.132, 3.135, 16.449]]}, "run_times": ["melt and quench of 2 cells with the learned potential PET-MAD, 64 runs (164 atoms): 2,312 to 5,777 s each on 4 vCPUs (AMD EPYC, Intel Xeon).", "r²SCAN relaxation in VASP, 128 runs (164 atoms): 1,114 to 4,416 s each on 16 vCPUs (AMD EPYC, Intel Xeon).", "HSE06 single point in VASP, 4 runs (164 atoms): 1,417 to 2,151 s each on 16 vCPUs (AMD EPYC)."]}